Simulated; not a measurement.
{"fragment": "SiCl2F2", "formula": "SiCl2F2", "face": "Mo₃Si(110)", "about": "Part of a network of reactions for the thermal atomic layer deposition of Mo3Si on itself. The slab was cut from the crystal at rev-vdW-DF2's lattice (a = 4.891 Å), and is 6.7 Å thick, with its lowest 44% of atoms held and Si outermost. In rev-vdW-DF2 it had the lowest surface energy of 15 endings of 5 low-index faces that aren't polar, each in its smallest cell, at chemical potentials midway between those of the film's equilibria with its two neighbouring solids. In rev-vdW-DF2's tests of this slab with Cl, CO and an adatom, a finer k-mesh than the energies' moved an energy of adsorption by up to 0.008 eV (0.5%), a wider cell (where the site was the same) by 0.005 eV (0.3%), and more held layers by 0.05 eV (3.1%), where the percentages are of those energies' mean size.", "method": "Plane-wave PAW DFT. rev-vdW-DF2 made the structures and vibrations, from starts that learned potentials proposed, and r²SCAN+rVV10, optB88-vdW and RPBE are single points on those structures. optB88-vdW is close kin to rev-vdW-DF2, so their agreement shows little, and RPBE has no dispersion, so it binds large fragments too weakly. A star marks what is adsorbed. Each fragment is alone in its cell on a clean face, where a film that grows is crowded and rough. Energies are electronic, with no zero-point energy unless they say so. The slab is Mo48Si24, with its lowest 32 atoms held, in a cell of 1.35 nm² by 25 Å, with a dipole correction. Its k-mesh is 2×2 shifted for structures and 3×3 shifted for energies, which are extrapolated from a Gaussian smearing of 0.2 eV. Each energy had a search for lower electronic states. rev-vdW-DF2's also tested for a magnet, and the other methods have spin only where it found one. Free molecules and solids were relaxed in rev-vdW-DF2 too, in cells and meshes of their own, and each method has one cutoff for them and the slab. Atoms count as bonded within 1.22 times the sum of their covalent radii plus 0.1 Å, and hollows of different stacking aren't told apart. Wavenumbers are with the slab held still, so by the reduced mass the stretch of a bond to one of its atoms is too low, by up to about half where that atom is much the lighter.", "search": "The learned potential PET-MAD relaxed 112 starts, which were made by bringing the free molecule down onto the face, so a form that lies behind a barrier isn't among them. It then tried 96 changes to the lowest. Another learned potential relaxed 144 more starts. DFT relaxed 5 of the proposed structures.", "known_errors": ["Against 9 binding energies of H, O and small molecules on Ru, Rh and Ir, derived from measurements, the mean absolute error was 0.33 eV (29% of the mean size) in rev-vdW-DF2, 0.49 (43%) in r²SCAN+rVV10, 0.33 (29%) in optB88-vdW and 0.29 (25%) in RPBE. In rev-vdW-DF2, all of them were too strong. RPBE's error is mostly that of NH₃ and two alkanes, which it binds too weakly or not at all. In rev-vdW-DF2, 7 differences between them of over 0.2 eV (0.61 on average) were 25% off, and 100% had the right sign. So rev-vdW-DF2 missed our pass mark (0.2 eV and 25%, with differences under 50% off and 85% right in sign). Trends between faces are barely tested. No measured case had a halogen, a precursor or a large ligand, or was on Mo or a compound.", "A random 75 early fragments were searched again, about three times as hard and from another seed. In rev-vdW-DF2 that found a state over 0.1 eV lower (3% of a mean formation energy) in 6 of them, by at most 0.8 eV. The larger ones among them had had about 50 to 65 starts on PET-MAD, where later ones have 112."], "adsorption_energy_eV": {"reaction": "SiCl2F2(g) → SiCl2F2*", "rev-vdW-DF2": -0.35, "r²SCAN+rVV10": -0.39, "optB88-vdW": -0.44, "RPBE": 0.21, "range": "0.65 eV, 187% of their mean size (0.09 eV without RPBE)", "signs": "differ, but only by RPBE's"}, "formation_energy_eV": {"reaction": "2 HF(g) + SiH4(g) + 2 HCl(g) → SiCl2F2* + 4 H2(g)", "rev-vdW-DF2": -4.48, "r²SCAN+rVV10": -4.81, "optB88-vdW": -4.73, "RPBE": -3.47, "range": "1.34 eV, 31% of their mean size (0.33 eV without RPBE)", "signs": "agree"}, "desorption": {"about": "Whole, by detailed balance with an ideal gas, assuming that every collision sticks with no barrier, on 15 sites a nm². It may react sooner. The adsorbate's atoms vibrate harmonically on a rigid slab, with imaginary modes and those under 50 cm⁻¹ raised to that, which understates the entropy of what is loosely bound.", "°C": [200, 300, 400], "rev-vdW-DF2_zero_point_change_on_adsorbing_eV": 0.02, "free_energy_of_adsorption_at_10_Pa_eV": {"rev-vdW-DF2": [0.86, 1.09, 1.32], "r²SCAN+rVV10": [0.81, 1.05, 1.28], "optB88-vdW": [0.76, 1.0, 1.23]}, "log10_rate_constant_per_s": {"rev-vdW-DF2": [13.0, 13.4, 13.7], "r²SCAN+rVV10": [12.5, 13.0, 13.3], "optB88-vdW": [11.9, 12.6, 13.0], "range": [1.1, 0.8, 0.7]}, "unbound_at_this_structure_or_too_weakly_bound_for_a_rate_in": ["RPBE"]}, "in_rev-vdW-DF2": {"bonded": "no bond to the slab", "bonds_to_the_slab_Å": "none, and the nearest contact is 3.39 Å", "own_bonds_Å": {"F1–Si2": 1.58, "Si2–F3": 1.58, "Si2–Cl4": 2.03, "Si2–Cl5": 2.02}, "bader_charge_e": -0.05, "bader_charges_e": {"F1": -0.83, "Si2": 3.11, "F3": -0.85, "Cl4": -0.74, "Cl5": -0.74}, "work_function_eV": {"clean": 4.7, "with_it": 4.67}, "largest_move_of_a_slab_atom_Å": 0.02, "wavenumbers_cm-1": "12 18 30 34 35 42 163 195 257 292 304 486 612 868 945", "poses_and_their_eV_above_it_on_the_structures_mesh": [["no bond to the slab", 0.0], ["no bond to the slab", 0.06]], "structure_Å": "F1 0.00 0.00 5.20; Si2 0.11 -0.05 3.62; F3 -0.24 1.40 3.07; Cl4 -1.26 -1.37 2.91; Cl5 1.99 -0.54 3.09"}, "run_times": ["a search for a fragment's poses with the learned potential PET-MAD (77 atoms): 513 s on 16 vCPUs (AMD EPYC).", "relaxations with a learned potential, and not DFT (77 atoms): 13 s on one shared H100.", "rev-vdW-DF2 relaxation of a slab, 6 runs (72 to 77 atoms): 31 to 221 s each on 16 vCPUs (AMD EPYC).", "rev-vdW-DF2 single point on a slab, with a search for lower electronic states, 3 runs (72 to 77 atoms): 15 to 373 s each on 16 vCPUs (AMD EPYC).", "r²SCAN+rVV10 single point on a slab, with a search for lower electronic states, 2 runs (72 to 77 atoms): 108 to 208 s each on 16 vCPUs (AMD EPYC).", "optB88-vdW single point on a slab, with a search for lower electronic states, 2 runs (72 to 77 atoms): 43 to 63 s each on 16 vCPUs (AMD EPYC).", "RPBE single point on a slab, with a search for lower electronic states, 2 runs (72 to 77 atoms): 35 to 53 s each on 16 vCPUs (AMD EPYC).", "rev-vdW-DF2 force constants of an adsorbate by finite differences in the DFT code (77 atoms): 627 s on 16 vCPUs (AMD EPYC)."]}